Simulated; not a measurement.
{"material": "amorphous AlN", "defect": "B in place of Al", "method": "These results are calculated by density functional theory, in the hybrid HSE06 unless a key names another functional. The film is modelled by 6 periodic cells, with no surface, which were chosen from 12 for a low energy and a wide gap. First the learned potential PET-MAD-S 1.6 quenched them from the melt at about 100 K/ps, with springs to keep hot anions from pairing. r²SCAN then aged each by keeping whichever of over 100 local disturbances lowered it, and r²SCAN+rVV10 relaxed it to zero stress. Plain r²SCAN then relaxed its atoms once more. Each site is a random Al atom of a cell. The film only relaxes about the defect, and isn't melted or annealed with it, so an impurity that was there during growth may be bonded otherwise. Our plane-wave PAW DFT code relaxed each charge at fixed volume and spin, first in r²SCAN (500 eV) from distorted starts and from the neighbouring charges' structures, and then in HSE06 (450 eV) from the best of those, at the k-point (¼, ¼, ¼), with Γ too for the band edges. Spin–orbit coupling and zero-point motion are left out. Charged cells have Kumagai and Oba's correction, and vertical levels that of Gake et al., both in our own code, with the film's dielectric constants from perturbation theory in r²SCAN, at Γ in one to three of its cells.", "known_error": "In our tests, mostly on vacancies, H and main-group guests in oxides and nitrides, a site's thermodynamic level in HSE06 moved by 0.05 eV in VASP at the same structures (root mean square), by 0.2 in a cell four times as large, and by 0.2 with 60% more starts, which moved a mean of six sites by 0.1. Most hardly moved, and a few by 1 eV or more. Those starts moved HSE06's vertical levels by 0.4 eV, and formation energies in both HSE06 and r²SCAN by 0.2, apart from two sites in Si₃N₄. Where we compared them, HSE06's gaps of such cells lay from about 1.5 eV under measured ones (SiO₂ and AlN) to about 1 over (Nb₂O₅), so whether a level near an edge is in a real film's gap isn't settled.", "check_against_measurements": "We found no measured level of an identified defect in an amorphous nitride. In HSE06, eleven vertical levels in amorphous oxides were 0.9 eV from measured absorption, photoemission and detrapping energies (root mean square), which misses our bar of 0.6, though an absorption also has the attraction that these leave out. The error in a change was 1.2 eV, against 2.1 for predicting none. HSE06's thermodynamic levels in two silicate glasses failed against redox potentials in melts: under 80% of pairs were in order, and changes were worse than predicting none. A melt compensates each charge and these cells don't, and the errors follow the defect's charge, by about 1 eV for each unit.", "definitions": "A level is the Fermi level at which two relaxed charges are equal in energy, whatever barrier lies between them. A vertical level keeps the atoms of its first charge, and has no attraction between electron and hole. Each method's edges are its own highest filled and lowest empty levels of the same cell with nothing added. They can be tail states, and they and the film's own traps can lie on the miscoordinated atoms that a fast quench leaves. U is the level at which a charge gains an electron less that at which it loses one. It is given only at sites where every carrier is on or beside the defect, and the spin on the B changes in both steps with no bond between anions made or broken, so its mean needn't be the difference of the mean levels. A carrier counts as spread if under about half of it lies in a sphere of 15 atoms' volume. So small a cell can't hold a shallow, hydrogen-like state. A state with no unpaired electron is spin-restricted. Each method has its own state of each charge, which is the lowest that it found, except that one with a spread carrier has to be 0.7 eV lower to count, and one with a carrier trapped elsewhere 0.5 eV. Charges that weren't tried can be lower, as the film itself can trap further carriers. A bond is any contact within 0.45 Å of the covalent radii's sum that no third atom bridges at over 80°. Formation energies have the Fermi level at the method's own valence edge, and exchange atoms with α-rhombohedral B and fcc Al. They leave out what the glass itself gained, where undoing the defect shows a gain. If the B held all the change, its formal valence would be the charge plus 3. An atom's spin or share is that in its Voronoi cell.", "charges_tried": ["+1", "0", "−1"], "site": "1 of 6", "place_angstrom": [9.99, 1.54, 5.62], "bonds_of_the_Al_that_was_there_in_r2scan": "N at 1.88, N at 1.88, N at 1.88, N at 2.08 Å", "the_host_cells_atoms_by_number_of_bonds_in_r2scan": {"Al": {"3": 3, "4": 49, "5": 2}, "N": {"3": 2, "4": 51, "5": 1}}, "structure_before_relaxing_made_from_the_r2scan_host": {"lattice_angstrom": [[10.972, -0.127, -0.09], [-0.129, 10.337, -0.141], [-0.092, -0.14, 10.443]], "positions_angstrom": {"Al1": [5.47, 5.63, 4.34], "Al2": [7.01, 1.34, 4.86], "Al3": [6.74, 2.03, 1.72], "Al4": [10.19, 6.32, 4.29], "Al5": [3.84, 8.6, 9.27], "Al6": [10.75, 4.83, 9.37], "Al7": [0.8, 8.57, 9.4], "Al8": [9.38, 4.44, 1.67], "Al9": [1.65, 6.93, 5.14], "Al10": [2.84, 5.23, 2.66], "Al11": [7.05, 6.81, 0.55], "Al12": [7.99, 4.62, 7.83], "Al13": [0.64, 9.15, 3.95], "Al14": [5.4, 4.92, 1.94], "Al15": [9.89, 7.21, 7.39], "Al16": [7.62, 1.52, 7.86], "Al17": [5.3, 0.27, 7.46], "Al18": [8.82, 9.22, 3.79], "Al19": [3.38, 9.88, 4.87], "Al20": [5.1, 5.78, 8.97], "Al21": [0.51, 3.76, 3.93], "Al22": [2.85, 6.71, 0.05], "Al23": [0.71, 2.56, 0.64], "Al24": [5.67, 0.58, 10.02], "Al25": [2.01, 1.23, 3.03], "Al26": [10.78, 9.93, 0.9], "Al27": [3.81, 2.55, 0.87], "Al28": [4.61, 7.52, 6.63], "Al29": [10.83, 4.55, 6.49], "Al30": [7.0, 8.49, 8.48], "Al31": [8.34, 4.03, 4.35], "Al32": [1.98, 2.13, 6.27], "Al33": [9.34, 7.15, -0.18], "Al34": [4.79, 7.89, 2.25], "Al35": [5.08, 0.34, 2.57], "Al36": [6.36, 3.67, 9.68], "Al37": [7.57, 9.3, 1.2], "Al38": [2.52, 3.76, 8.76], "Al39": [2.58, 9.75, 1.14], "Al40": [0.64, 7.19, 1.79], "Al41": [4.37, 2.76, 3.86], "Al42": [7.81, 6.54, 2.83], "Al43": [3.14, 4.66, 5.68], "Al44": [10.6, 0.41, 8.47], "Al45": [9.1, 2.41, 10.29], "Al46": [0.74, 9.64, 6.51], "Al47": [8.67, 9.6, 6.28], "Al48": [2.26, 6.15, 7.94], "Al49": [7.73, 6.75, 5.73], "Al50": [2.4, 0.83, 9.16], "Al51": [5.85, 8.85, 4.79], "Al52": [9.47, 1.6, 2.7], "Al53": [5.18, 3.38, 6.76], "N54": [8.71, 6.1, 1.23], "N55": [3.77, 8.3, 0.71], "N56": [3.51, 0.99, 1.84], "N57": [4.13, 0.13, 9.01], "N58": [1.88, 8.89, 5.3], "N59": [8.19, 7.98, 7.05], "N60": [5.94, 7.04, 5.39], "N61": [6.19, 1.79, 6.59], "N62": [10.28, 0.98, 10.23], "N63": [6.8, 0.02, 8.61], "N64": [6.06, 4.54, 7.99], "N65": [1.33, 0.89, 7.56], "N66": [0.32, 3.02, 5.7], "N67": [9.24, 0.91, 7.22], "N68": [8.5, 4.9, 6.07], "N69": [7.76, 8.08, 10.09], "N70": [6.0, 5.39, 0.2], "N71": [1.4, 10.07, 10.19], "N72": [8.68, 7.36, 4.2], "N73": [1.93, 4.93, 4.28], "N74": [0.96, 4.72, 8.14], "N75": [0.52, 7.38, 3.55], "N76": [1.17, 9.91, 2.4], "N77": [2.24, 7.64, 8.94], "N78": [10.5, 3.85, 0.26], "N79": [7.4, 9.87, 4.85], "N80": [2.93, 1.44, 4.68], "N81": [0.0, 6.48, 6.11], "N82": [4.41, 6.22, 2.89], "N83": [2.27, 2.5, 10.09], "N84": [6.92, 4.95, 3.31], "N85": [10.84, 8.04, 0.34], "N86": [8.68, 2.14, 4.41], "N87": [3.38, 5.31, 9.24], "N88": [8.44, 2.71, 1.56], "N89": [4.63, 9.35, 6.15], "N90": [3.94, 3.73, 2.26], "N91": [9.92, 4.64, 3.47], "N92": [5.26, 7.59, 8.43], "N93": [9.4, 5.9, 8.72], "N94": [4.79, 4.11, 5.09], "N95": [5.9, 1.79, 3.42], "N96": [3.23, 3.27, 7.09], "N97": [8.01, 3.02, 8.94], "N98": [3.1, 6.41, 6.32], "N99": [10.26, 9.9, 5.0], "N100": [9.12, 10.03, 2.12], "N101": [0.51, 2.34, 2.6], "N102": [4.54, 9.26, 3.49], "N103": [6.39, 0.22, 1.23], "N104": [1.79, 5.93, 1.28], "N105": [6.67, 7.82, 2.07], "N106": [5.6, 2.51, 0.18], "N107": [10.71, 8.84, 7.85], "B108": [9.99, 1.54, 5.62]}}, "gap_in_hse06_ev": 3.72, "gap_in_r2scan_ev": 2.96, "levels": [{"charges": "+1/0", "above_valence_edge_in_hse06_ev": 0.66, "below_conduction_edge_in_hse06_ev": 3.07, "above_valence_edge_in_r2scan_ev": 0.17, "notes_on_hse06": ["Here a carrier lies mainly on the film's atoms beyond the defect's first neighbours at charge +1, in a trap that the film has anyway or that the defect made."]}, {"charges": "0/−1", "above_valence_edge_in_hse06_ev": 3.41, "below_conduction_edge_in_hse06_ev": 0.32, "above_valence_edge_in_r2scan_ev": 2.72, "notes_on_hse06": ["Here a carrier lies mainly on the film's atoms beyond the defect's first neighbours at charge −1, in a trap that the film has anyway or that the defect made."]}], "states_in_hse06": [{"charge": "+1", "unpaired_electrons": 1, "carriers": "some trapped elsewhere in the film", "lowest_of_the_charges_tried_at_fermi_levels": "below 0.66 eV", "formation_energy_in_r2scan_ev": 1.56, "correction_included_in_hse06_ev": 0.12, "bonds_of_the_added_B": "N at 1.52, N at 1.52, N at 1.55 Å", "atoms_with_most_spin": [{"atom": "N71", "spin": 0.71, "from_the_added_atom_angstrom": 5.8, "bonds": "Al at 1.82, Al at 1.84, Al at 1.86 Å"}], "other_minima": [{"uncorrected_energy_over_this_in_hse06_ev": 0.55, "unpaired_electrons": 1}, {"uncorrected_energy_over_this_in_hse06_ev": 0.98, "unpaired_electrons": 1, "carriers": "on or beside the defect"}], "unpaired_electrons_tried_in_either_method": [1], "starts": {"HSE06": 3, "r²SCAN": 9}, "largest_force_ev_per_angstrom": 0.007, "relaxed_positions_of_atoms_that_moved_over_0.15_angstrom": {"Al26": [10.6, 9.88, 1.02], "Al44": [10.67, 0.52, 8.35], "Al47": [8.78, 9.69, 6.19], "Al50": [2.51, 0.9, 9.03], "N62": [10.43, 0.9, 10.22], "N66": [0.06, 2.97, 5.77], "N67": [9.35, 1.16, 6.99], "N71": [1.62, 10.02, 10.04], "N86": [8.77, 2.17, 4.63], "N99": [10.26, 9.61, 4.97], "B108": [9.76, 2.02, 5.77]}}, {"charge": "0", "unpaired_electrons": 0, "lowest_of_the_charges_tried_at_fermi_levels": "above 0.66 eV and below 3.41 eV", "formation_energy_in_r2scan_ev": 1.73, "bonds_of_the_added_B": "N at 1.52, N at 1.52, N at 1.55 Å", "unpaired_electrons_tried_in_either_method": [0], "starts": {"HSE06": 1, "r²SCAN": 8}, "largest_force_ev_per_angstrom": 0.025, "relaxed_positions_of_atoms_that_moved_over_0.15_angstrom": {"Al47": [8.77, 9.69, 6.17], "N66": [0.05, 2.95, 5.77], "N67": [9.33, 1.15, 6.98], "N86": [8.77, 2.16, 4.62], "N99": [10.27, 9.6, 4.99], "B108": [9.75, 2.01, 5.76]}}, {"charge": "−1", "unpaired_electrons": 1, "carriers": "some trapped elsewhere in the film", "lowest_of_the_charges_tried_at_fermi_levels": "above 3.41 eV", "formation_energy_in_r2scan_ev": 4.45, "correction_included_in_hse06_ev": 0.24, "bonds_of_the_added_B": "N at 1.52, N at 1.52, N at 1.55 Å", "atoms_with_most_spin": [{"atom": "Al29", "spin": 0.28, "from_the_added_atom_angstrom": 2.8, "bonds": "N at 1.90, N at 1.91, N at 1.98 Å"}, {"atom": "Al6", "spin": 0.16, "from_the_added_atom_angstrom": 4.4, "bonds": "N at 1.79, N at 1.81, N at 1.85 Å"}, {"atom": "Al12", "spin": 0.11, "from_the_added_atom_angstrom": 3.7, "bonds": "N at 1.85, N at 2.01, N at 2.01, N at 2.09 Å"}], "unpaired_electrons_tried_in_either_method": [1], "starts": {"HSE06": 2, "r²SCAN": 11}, "largest_force_ev_per_angstrom": 0.015, "relaxed_positions_of_atoms_that_moved_over_0.15_angstrom": {"Al6": [10.55, 4.66, 9.16], "Al47": [8.76, 9.69, 6.16], "N66": [0.09, 2.9, 5.73], "N67": [9.33, 1.13, 6.98], "N68": [8.25, 5.01, 5.98], "N86": [8.77, 2.18, 4.63], "N99": [10.26, 9.59, 4.98], "B108": [9.76, 2.01, 5.77]}}]}